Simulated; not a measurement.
{"formula": "PrAgOSe", "space_group": "P4/nmm", "property": "electric field gradients and quadrupole couplings", "method": {"name": "r²SCAN", "program": "our DFT code", "known_error": "In our tests on 74 crystals, 83 quadrupole couplings of various elements lay typically 10% from the measured ones, and within 25% four times in five, though small ones can be far off."}, "notes": ["The gradients are for atoms at rest. Vzz is the tensor's principal value of largest size. A coupling is the size of eQVzz/h, for the isotope's tabulated quadrupole moment Q (Stone, IAEA, INDC(NDS)-0833, 2021).", "Any hyperfine field from the 4f moments of Pr is left out.", "The remaining notes are on the crystal's structure and ground state.", "Pr is calculated as trivalent, with its 4f electrons held in the core, so their moment and levels are left out. Its PAW file is pslibrary's, regenerated with an added f projector that was set by agreement with VASP.", "Pr's filled 4f level can really lie above the anions' bands, and narrow the gap greatly.", "r²SCAN puts Cu's and Ag's filled d levels too high, so such a compound's gap is typically 0.6 to 1.1 eV too narrow, and can close."], "structure": {"origin_choice": 2, "cell": {"a": 4.095, "c": 9.449}, "sites": [["Ag", "2a", 0.75, 0.25, 0], ["Pr", "2c", 0.25, 0.25, 0.3733], ["O", "2b", 0.75, 0.25, 0.5], ["Se", "2c", 0.25, 0.25, 0.8012]], "relaxed_in": "r²SCAN", "starting_structure": "a calculated one, made by putting other elements into a structure from the Materials Project or the Crystallography Open Database and relaxing it with the learned potential PET-OMat"}, "values": {"sites": {"Ag": {"Vzz_1e21_V_per_m2": -1.85, "asymmetry": 0.0}, "Pr": {"Vzz_1e21_V_per_m2": null}, "O": {"Vzz_1e21_V_per_m2": 0.46, "asymmetry": 0.0, "Vzz_axis": "along c", "isotope": "17O", "quadrupole_coupling_size_MHz": 0.284, "highest_NQR_line_MHz": 0.085}, "Se": {"Vzz_1e21_V_per_m2": 9.03, "asymmetry": 0.0}}}, "ground_state": {"method": "r²SCAN", "program": "our DFT code", "energy_above_hull_meV_per_atom": 0, "magnetic_order_without_4f_moments": "none"}, "notes_on_the_results": {"notes": ["In 10²¹ V/m², Vzz comes out as +11.3 (asymmetry 0.00) at Pr. That isn't given as a value, since the 4f electrons are frozen as a round shell, which leaves out their own gradient.", "By Löwdin's projections, O's p orbital along the axis of Vzz holds 1.66 electrons, and the two across it 1.65 each on average. These counts move charge from anions to cations, so they compare only between sites with like neighbours, and to about 0.03 electron. In our tests an imbalance of under 0.2 electron followed the gradient poorly."]}, "run_times": {"this_property": ["Our DFT code, r²SCAN single point with electric field gradients (8 atoms, 256 k-points): 15 s on 4 vCPUs (Intel Xeon).", "Our DFT code, r²SCAN single point (8 atoms, 256 k-points): 19 s on 4 vCPUs (Intel Xeon).", "Together these used 2.3 vCPU-minutes."]}}